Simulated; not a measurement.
{"step": "Ti(CH3NCH2)* → Ti* + CH3NCH2*", "face": "Al₃Ti(110)", "about": "Part of a network of reactions for the thermal atomic layer deposition of Al3Ti on itself. The slab was cut from the crystal at rev-vdW-DF2's lattice (a = 3.833, c = 8.610 Å), and is 8.1 Å thick, with its lowest 57% of atoms held and Al outermost. In rev-vdW-DF2 it had the lowest surface energy of 23 endings of 9 low-index faces that aren't polar, each in its smallest cell, at chemical potentials midway between those of the film's equilibria with its two neighbouring solids. In rev-vdW-DF2's tests of this slab with Cl, CO and an adatom, a finer k-mesh than the energies' moved an energy of adsorption by up to 0.03 eV (1.9%), a wider cell (where the site was the same) by 0.007 eV (0.5%), and more held layers by 0.07 eV (4.5%), where the percentages are of those energies' mean size.", "method": "Plane-wave PAW DFT in our DFT code. rev-vdW-DF2 made the structures and vibrations, from starts that learned potentials proposed, and r²SCAN+rVV10, optB88-vdW and RPBE are single points on those structures. optB88-vdW is close kin to rev-vdW-DF2, so their agreement shows little, and RPBE has no dispersion, so it binds large fragments too weakly. A star marks what is adsorbed. Each fragment is alone in its cell on a clean face, where a film that grows is crowded and rough. Energies are electronic, with no zero-point energy unless they say so. The slab is Al66Ti18, with its lowest 48 atoms held, in a cell of 1.40 nm² by 25 Å, with a dipole correction. Its k-mesh is 2×2 shifted for structures and 3×3 shifted for energies, which are extrapolated from a Gaussian smearing of 0.2 eV. Each energy had a search for lower electronic states. rev-vdW-DF2's also tested for a magnet, and the other methods have spin only where it found one. Wavenumbers are with the slab held still, so by the reduced mass the stretch of a bond to one of its atoms is too low, by up to about half where that atom is much the lighter. Reactants and products are each at their lowest found, and apart, from runs that aren't among those timed here. Atoms count as bonded within 1.22 times the sum of their covalent radii plus 0.1 Å, and hollows of different stacking aren't told apart.", "search": "The learned potential PET-MAD began 18 scans and 40 guesses with the bonds half made, and refined the lowest, which it also tried at 24 other places. Another learned potential climbed from 32 copies of the lowest tops. DFT tried 3 of the lowest paths, and a lower one may exist. Moves between sites and conformers are taken to be faster than the step. One calculator jumped between all these structures, which is the likely cause of any warning on its trajectory's energy.", "known_errors": ["Against 15 barriers of small molecules on Ru, Rh, Ir and NiAl, derived from measurements (three are those of functionals that match molecular beams, one of them RPBE), the mean absolute error was 0.41 eV (46% of the mean size) in rev-vdW-DF2, 0.50 (55%) in r²SCAN+rVV10, 0.35 (39%) in optB88-vdW and 0.16 (18%) in RPBE. On average rev-vdW-DF2 put the 7 from the gas 0.56 eV (77%) too low, the 5 splittings on the surface 0.29 eV (31%) too low and the 3 recombinations 0.28 eV (22%) too high. In rev-vdW-DF2, 29 differences between them of over 0.2 eV (0.87 on average) were 58% off, and 86% had the right sign. So rev-vdW-DF2 missed our pass mark (0.2 eV and 25%, with differences under 50% off and 85% right in sign). RPBE met it. Trends between faces are barely tested. No measured case had a halogen, a precursor or a large ligand, or was on Mo or a silicide.", "In all 26 whole reactions that were checked against tabulated enthalpies (of metal halides, carbonyls and RuO₄), all four methods put the way from the gaseous precursor to the film too far uphill, by a mean 1.6 to 1.9 eV a molecule (47% to 57% of the mean size). Their spread doesn't show this error, and how it's shared among the steps is unknown.", "A random 162 steps were searched again on PET-MAD alone, about three times as hard and from another seed. In rev-vdW-DF2 its top was over 0.1 eV lower (about 14% of a typical barrier) in 24, and that much higher in 11. Only 10 of the lower ones were converged saddles that lead to the products, and those were at most 0.5 eV lower.", "As a test of the program alone, VASP made r²SCAN+rVV10 single points on the same structures for 1099 steps of smaller fragments without spin. Its barriers differed from our DFT code's by a mean 0.004 eV (0.6% of their mean size), and by at most 0.03."], "outcome": "The top is a saddle that was converged on DFT's forces, with a negative curvature along its mode. DFT relaxations from its two sides gave the structures before and after it. Those could stop at 0.05 eV/Å, so either may be a shelf and no true minimum.", "top_above_the_reactants_eV": {"rev-vdW-DF2": 1.4, "r²SCAN+rVV10": 1.47, "optB88-vdW": 1.36, "RPBE": 1.5, "range": "0.14 eV, 10% of their mean size (0.11 eV without RPBE)"}, "reaction_energy_eV": {"rev-vdW-DF2": 1.18, "r²SCAN+rVV10": 1.27, "optB88-vdW": 1.13, "RPBE": 1.35, "range": "0.22 eV, 18% of their mean size (0.14 eV without RPBE)", "signs": "agree"}, "rates": {"about": "By transition-state theory, at kT/h over the highest in free energy of the top and the two sides, with no tunnelling, diffusion or count of equivalent paths. Where two fragments meet, a constant is per site, and is to be multiplied by both coverages. The adsorbate's atoms vibrate harmonically on a rigid slab, with imaginary modes and those under 50 cm⁻¹ raised to that, which understates the entropy of what is loosely bound.", "°C": [200, 300, 400], "forward": {"rev-vdW-DF2_zero_point_change_to_the_top_eV": -0.01, "rev-vdW-DF2_prefactor_over_the_top_at_300_°C_per_s": "3.6e+12", "log10_rate_constant_per_s": {"rev-vdW-DF2": [-2.3, 0.3, 2.1], "r²SCAN+rVV10": [-3.1, -0.3, 1.6], "optB88-vdW": [-1.8, 0.7, 2.5], "RPBE": [-3.4, -0.6, 1.4], "range": [1.6, 1.3, 1.1], "range_without_RPBE": [1.3, 1.0, 0.9]}}, "backward": {"rev-vdW-DF2_zero_point_change_to_the_top_eV": -0.02, "rev-vdW-DF2_prefactor_over_the_top_at_300_°C_per_s": "5.6e+12", "log10_rate_constant_per_s": {"rev-vdW-DF2": [10.6, 11.0, 11.3], "r²SCAN+rVV10": [10.8, 11.1, 11.4], "optB88-vdW": [10.5, 11.0, 11.2], "RPBE": [11.3, 11.6, 11.8], "range": [0.8, 0.6, 0.6], "range_without_RPBE": [0.3, 0.1, 0.2]}}}, "in_rev-vdW-DF2": {"apart": {"Ti(CH3NCH2)*": "Ti to 5 Al and 1 Ti; C to 1 Al; N to 1 Al", "Ti*": "Ti to 4 Al and 1 Ti", "CH3NCH2*": "C to 1 Al; N to 1 Al and 1 Ti"}, "along_the_path": {"before": {"eV_against_the_top_on_the_structures_mesh": -0.64, "parting_Ti1–C2_Å": 2.17, "bonded": "Ti to 4 Al and 1 Ti; C to 1 Al; N to 2 Al"}, "top": {"eV_against_the_top_on_the_structures_mesh": 0.0, "parting_Ti1–C2_Å": 3.27, "bonded": "Ti to 4 Al and 1 Ti; C to 1 Al; N to 1 Al"}, "after": {"eV_against_the_top_on_the_structures_mesh": -0.05, "parting_Ti1–C2_Å": 3.79, "bonded": "Ti to 5 Al and 1 Ti; C to 1 Al; N to 1 Al and 1 Ti"}}, "at_the_top": {"bonds_to_the_slab_Å": {"Ti1–Ti(s)": [2.42], "Ti1–Al(s)": [2.71, 2.76, 2.76, 2.83], "C2–Al(s)": [2.01], "N5–Al(s)": [1.88]}, "own_bonds_Å": {"C2–H3": 1.11, "C2–H4": 1.11, "C2–N5": 1.48, "N5–C6": 1.47, "C6–H7": 1.1, "C6–H8": 1.11, "C6–H9": 1.1}, "bader_charge_e": -0.93, "bader_charges_e": {"Ti1": 0.55, "C2": -0.34, "H3": -0.04, "H4": -0.01, "N5": -1.38, "C6": 0.31, "H7": -0.01, "H8": -0.01, "H9": -0.01}, "work_function_eV": {"clean": 4.3, "with_it": 3.93}, "d_band_centre_of_the_bonded_atoms_when_clean_eV": 1.23, "moment_of_the_cell_μB": 1.21, "largest_move_of_a_slab_atom_Å": 0.18, "wavenumbers_cm-1": "29i 99 123 174 190 197 226 257 300 437 553 631 881 1034 1069 1080 1138 1178 1378 1403 1417 1435 2831 2870 2895 2923 2963", "structure_Å": "Ti1 0.00 0.00 1.03; C2 1.98 -2.48 1.81; H3 2.24 -1.68 2.54; H4 1.35 -3.22 2.33; N5 3.20 -3.13 1.26; C6 3.88 -3.92 2.30; H7 3.23 -4.75 2.64; H8 4.11 -3.29 3.17; H9 4.81 -4.35 1.91; Ti(s) 0.00 -0.02 -1.39; Al(s) -1.42 -2.23 0.03; Al(s) 1.38 2.18 0.05; Al(s) 1.20 -2.19 -0.02; Al(s) -1.36 2.21 0.09; Al(s) 4.20 -2.11 0.05"}}, "run_times": ["a search for a fragment's poses with the learned potential PET-MAD (93 atoms): 492 s on 16 vCPUs (AMD EPYC).", "a search for a step's saddles with the learned potential PET-MAD (93 atoms): 1,487 s on 16 vCPUs (AMD EPYC).", "rev-vdW-DF2 search for a saddle and its ends in our DFT code, with the learned potential PET-MAD choosing the steps (93 atoms): 713 s on 16 vCPUs (AMD EPYC).", "rev-vdW-DF2 relaxation of a slab in our DFT code (84 atoms): 22 s on 16 vCPUs (AMD EPYC).", "rev-vdW-DF2 single point on a slab in our DFT code, with a search for lower electronic states, 3 runs (84 to 93 atoms): 16 to 331 s each on 16 vCPUs (AMD EPYC, Intel Xeon).", "r²SCAN+rVV10 single point on a slab in our DFT code, with a search for lower electronic states, 2 runs (84 to 93 atoms): 87 to 978 s each on 16 vCPUs (AMD EPYC).", "optB88-vdW single point on a slab in our DFT code, with a search for lower electronic states, 2 runs (84 to 93 atoms): 23 to 201 s each on 16 vCPUs (AMD EPYC).", "RPBE single point on a slab in our DFT code, with a search for lower electronic states, 2 runs (84 to 93 atoms): 21 to 110 s each on 16 vCPUs (AMD EPYC).", "searches for saddles and their ends with a learned potential, and not DFT (93 atoms): 44 s on one shared H100.", "rev-vdW-DF2 force constants of an adsorbate by finite differences in our DFT code, 2 runs (93 atoms): 433 to 851 s each on 16 vCPUs (AMD EPYC, Intel Xeon)."]}